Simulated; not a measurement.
{"formula": "SnHPO4", "space_group": "P2_1/c", "property": "lattice thermal conductivity", "of": {"temperature_K": 600}, "method": {"name": "the phonons' Boltzmann equation with three-phonon, four-phonon and isotope scattering, and wave-like tunnelling between branches, on forces from r²SCAN+rVV10", "program": "The DFT code, phono3py 4.13 and FourPhonon 1.3, with our own scripts for the force constants", "known_error": "In our tests near 300 K, some in PBEsol, crystals that were too anharmonic for this method or had imaginary modes came out at 0.3 to 4 times the measured value."}, "notes": ["Wavevectors q are in the reciprocal axes of the conventional cell.", "The values leave out spin–orbit coupling.", "The remaining notes are on the crystal's structure and ground state.", "The gap in r²SCAN+rVV10 is typically 20 to 30% too narrow, by our tests."], "caution": "Some of these results are doubtful; see the notes after them.", "structure": {"cell": {"a": 4.595, "b": 13.431, "c": 5.753, "beta": 98.37}, "sites": [["Sn", "4e", 0.0609, 0.1552, 0.119], ["H", "4e", 0.4118, 0.0131, 0.7093], ["P", "4e", 0.4184, 0.6506, 0.9251], ["O", "4e", 0.186, 0.7183, 0.7864], ["O", "4e", 0.3127, 0.2135, 0.4658], ["O", "4e", 0.3039, 0.59, 0.1151], ["O", "4e", 0.4878, 0.0805, 0.7699]], "relaxed_in": "r²SCAN+rVV10", "starting_structure": "a measured one from the Crystallography Open Database"}, "values": {"conductivity_W_per_m_K": null}, "ground_state": {"method": "r²SCAN+rVV10", "program": "dft", "energy_above_hull_meV_per_atom": 0, "magnetic_order": "none"}, "notes_on_the_results": {"notes": ["The conductivity isn't settled, since the calculation gives its phonons a mean width of 14.6% of their frequencies, which is too wide for the method, whose limit is 8%. That width may be the method's error, since the crystal has stiff bonds, with phonons up to 2970 cm⁻¹, and where such bonds swing, as in a molecular ion, this method can overstate four-phonon scattering. Without four-phonon scattering, whose calculated rates are unsure once they are so high, the mean width would be 7.0%. The fitted force constants give no imaginary phonon.", "Much of the heat would pass by tunnelling between modes, which this method overestimates in a crystal of weakly bound layers, chains or molecules. The solution itself came to 1.05 W/(m K), as a mean over directions. That and the figures below may be far off, and count as no values. In our tests, crystals that were too anharmonic mostly came out at 0.4 to 0.9 times their measured conductivities, but CuI at 4 times. The force constants were fitted to the forces in 70 randomly displaced supercells, with Born charges found by perturbation theory with r²SCAN.", "By direction, the solution came to 0.96 W/(m K) along a, 1.15 along b and 1.00 along c, and its principal values are 0.87, 1.12 and 1.15. The lowest lies 36° from a. The lowest isn't settled, since much of it is tunnelling between modes, which this method overestimates across weakly bound layers or chains.", "The heat capacity is 2.69 MJ/(m³ K). In displacements as large as classical thermal motion's, the cubic forces are 21% of the harmonic ones. The strongest bonds set that figure, which says little of a loosely held atom. Over all the modes, most of which carry little heat, the phonons' widths are on average 14.6% of their frequencies, and would be 7.0% without four-phonon scattering. Four-phonon collisions make 34% of the scattering of those that carry the heat.", "Half of the heat is carried by phonons below 51 cm⁻¹, and nine tenths below 535, in a spectrum that reaches 2970 and whose widest gap runs from 1297 to 2760. Half is carried by free paths of over 1.5 nm, in modes that hold 1.5% of the heat capacity. Half is carried by phonons that are faster than 1.9 km/s, and half by those that live longer than 0.74 ps. These medians follow whichever modes still carry the heat, so more scattering can raise them.", "By frequency, in steps of 100 cm⁻¹ from zero, the shares of the heat are 65, 8, 8, 3, 4 and 7%, with 5% above 600. By branch, counted from the lowest at each wavevector, the first 6 carry 18, 13, 5, 14, 7 and 2%, and the other 78 together 41%.", "These are the 8 modes with the largest shares of the heat on this mesh of 189 wavevectors, each with its number of equivalent wavevectors, its frequency, speed and lifetime, and their joint share: branch 4 at q = (1/9, 0, 0), ×2, 39 cm⁻¹, 4.1 km/s, 3.6 ps, 3.7%; branch 4 at q = (0, 0, 1/7), ×2, 34 cm⁻¹, 4.2 km/s, 3.0 ps, 3.2%; branch 4 at q = (0, 1/3, 1/7), ×4, 37 cm⁻¹, 3.5 km/s, 2.2 ps, 2.9%; branch 1 at q = (0, 0, 1/7), ×2, 14 cm⁻¹, 2.0 km/s, 11 ps, 2.6%; branch 2 at q = (1/9, 0, −1/7), ×2, 24 cm⁻¹, 2.3 km/s, 6.7 ps, 2.1%; branch 1 at q = (0, 1/3, 1/7), ×4, 27 cm⁻¹, 2.6 km/s, 2.8 ps, 2.0%; branch 2 at q = (0, 0, 1/7), ×2, 25 cm⁻¹, 3.0 km/s, 3.6 ps, 2.0%; branch 1 at q = (1/9, 1/3, −1/7), ×4, 27 cm⁻¹, 1.9 km/s, 4.6 ps, 1.6%. The modes nearest Γ also stand for the longer waves that the mesh misses, so their shares, and those of the lowest frequencies, depend on the mesh. The four-phonon rates are sampled at random, so the lifetime and share of a mode that is scattered mostly that way can be far off.", "It would be 23% higher without four-phonon scattering, the same with one isotope of each element, and the same by relaxation times, which treat every collision as resisting the flow. Tunnelling between modes gives 65% of it, or 0.68 W/(m K), which is left out of the shares of the heat above. Our own correction for the longest sound waves, which phono3py's mesh samples poorly, gives 5% of the conductivity. In grains of 100 nm, whose walls scatter every phonon, it is 1.03 W/(m K), or 98% as much. That includes 0.68 W/(m K) of tunnelling, which was calculated again with the walls' scattering added to the modes' widths. Of the heat in those grains, tunnelling aside, half is carried below 55 cm⁻¹ and nine tenths below 538, and the lowest three branches carry 35%. Tunnelling isn't calculated again for the mean values without four-phonon scattering and with one isotope of each element, but is held at 0.68 W/(m K).", "By the fitted force constants, the lowest optical mode at Γ is 21 cm⁻¹, moving the atoms mostly along c, with 79% of its kinetic energy on Sn and 15% on O; and the lowest mode of the waves that double the cell, at q = (0, 1/2, 0), is 16 cm⁻¹, with 66% of its kinetic energy on Sn, 23% on O and 11% on P. Under 40 cm⁻¹ the fit can be off by tens of cm⁻¹, and can hide a weak instability. A mode can be low because its atoms are heavy, so these shares needn't show which atom is held most loosely.", "At 600 K its phonons are strongly damped. Heat then also shifts their frequencies, which is left out, and can change the value by a third or more. The widths and the four-phonon share may be too high, and the conductivity too low, since the crystal has stiff bonds, with phonons up to 2970 cm⁻¹, and where such bonds swing, as in a molecular ion, this method can overstate four-phonon scattering. Hydrogen's zero-point motion is large, and its effect on the force constants is left out. In our test, r²SCAN gave LiH 1.5 times its measured conductivity, and NaH 3 times a pressed pellet's.", "In its harmonic spectrum, by frozen waves, a mode at Γ or on the zone's boundary is too soft, beside the calculation's noise, to be sure of its frequency or that it's real."]}, "run_times": {"this_property": ["Drawing of randomly displaced supercells: 2 s on 4 vCPUs (AMD EPYC).", "r²SCAN+rVV10 single point, 74 runs: from 7 s (84 atoms, 3 k-points) to 31 s (140 atoms, 6 k-points) on 16 vCPUs (AMD EPYC), summing to 16 min.", "r²SCAN DFPT permittivity and Born charges with their ground state (28 atoms, 30 k-points, further k-points of its own for the field's response): 31 s on 16 vCPUs (AMD EPYC).", "phono3py and FourPhonon, phonon Boltzmann transport with three-phonon scattering and randomly sampled four-phonon processes, after a fit of force constants to given forces (28 atoms, 189 three-phonon q-points): 12 min on 16 vCPUs (AMD EPYC).", "Together these used 7.7 vCPU-hours."]}}